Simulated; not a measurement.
{"formula": "Li4Pu3SbS8", "space_group": "R-3m", "property": "relaxed structure and formation energy", "method": {"name": "r²SCAN", "program": "dft", "known_error": "On compounds of Pa to Cm in our tests, with or without rVV10, it missed over 50 measured formation enthalpies by 0.07 to 0.08 eV per atom and 147 volumes by 2.2% on average."}, "notes": ["A learned potential took the relaxation's first steps, and DFT finished it. No distortion of lower symmetry was looked for, except any that an order of spins or orbitals brings, so the crystal may be unstable against one.", "The values with spin–orbit coupling rest on a further run, with no atom moved and the spins started along c. All the others leave it out. With Pa to Cm we haven't tested the coupling's effect on the formation energy against measurement, and it can differ much between functionals and between programs.", "The hull is built from a list of measured and predicted phases of these elements, in the same method. Most of those were relaxed by a learned potential and then loosely by DFT, which in a few left the potential's cell as it was.", "In our tests the cohesive energies of Th to Cm missed by up to 1 eV per atom.", "The density takes Pu's mass number as 244.", "A label such as Li1 counts that element's sites, in the structure's order.", "Our list of phases has no other structure of this formula, so none was compared.", "A partly filled 5f shell has several states in r²SCAN, and a calculation can end in one that is up to 0.1 eV per atom above the lowest, with another gap and another ranking of the magnetic orders.", "The moments on plutonium are the spins alone, without the orbital moment, which opposes the spin and is usually as large or larger. The real moments on plutonium, and their order, may be quite different, or they may vanish. With five 5f electrons plutonium's real moment is about 1 μB at most, and with six it is zero, so a larger spin here doesn't mean a larger real moment.", "Plutonium has no stable isotope, so this crystal is radioactive.", "Whether the band gap is direct is left open, since the calculated cell is nearly 4 copies of a smaller one, whose bands it folds together. r²SCAN puts the filled 5f levels of plutonium too high and the empty ones too low, so the real gap may be much wider than r²SCAN's.", "With spin–orbit coupling a gap in r²SCAN is usually too narrow, so it needn't be nearer the real one than the gap without.", "r²SCAN can choose the wrong magnetic order, or give one to a crystal that really has none."], "caution": "Some of these results are doubtful; see the notes after them.", "structure": {"cell": {"a": 7.989, "c": 18.476}, "sites": [["Li", "3a", 0, 0, 0], ["Li", "9e", 0.5, 0, 0], ["Pu", "9d", 0.5, 0, 0.5], ["Sb", "3b", 0, 0, 0.5], ["S", "6c", 0, 0, 0.251], ["S", "18h", 0.1649, 0.8351, 0.5841]], "relaxed_in": "r²SCAN", "before_relaxation": {"source": "a calculated one from the Alexandria database", "space_group": "R-3m", "cell": {"a": 7.929, "c": 18.343}, "sites": [["Li", "3a", 0, 0, 0], ["Li", "9e", 0.5, 0, 0], ["Pu", "9d", 0.5, 0, 0.5], ["Sb", "3b", 0, 0, 0.5], ["S", "6c", 0, 0, 0.2494], ["S", "18h", 0.1665, 0.8335, 0.5842]]}}, "values": {"formation_energy_eV_per_atom": -1.618, "energy_above_hull_meV_per_atom": 22, "cohesive_energy_eV_per_atom": 4.26, "band_gap_eV": 0.81, "density_g_per_cm3": 5.55, "volume_Å3_per_atom": 21.28, "magnetic_order": "ferromagnetic", "kind_of_order_is_decided_in_this_method": false, "net_moment_μB_per_formula_unit": 15.0, "formation_energy_with_spin_orbit_eV_per_atom": -1.601, "band_gap_with_spin_orbit_eV": 0.68, "dimensions_of_bonding": 3, "is_polar": false, "nearest_neighbours_Å": {"Li–S": 2.75, "Sb–S": 2.76, "Pu–S": 2.78}, "neighbours": {"Li1": "6 S at 2.79 Å [LiS₆ octahedron]", "Li2": "6 S (4 at 2.75 and 2 at 2.76 Å) [LiS₆ octahedron]", "Pu": "6 S (2 at 2.78 and 4 at 2.79 Å) [PuS₆ octahedron]", "Sb": "6 S at 2.76 Å [SbS₆ octahedron]", "S1": "3 Li at 2.76 Å and 3 Pu at 2.78 Å", "S2": "3 Li (2 at 2.75 and 1 at 2.79 Å), 1 Sb at 2.76 Å and 2 Pu at 2.79 Å"}, "shortest_distances_of_other_pairs_Å": {"Li–Pu": 3.85, "Li–Sb": 3.85, "Li–Li": 3.99, "Pu–Pu": 3.99, "Pu–Sb": 3.99}, "lowest_mixture_of_other_formulas": [{"formula": "Pu2S3", "space_group": "Pnma", "share_of_atoms": 0.469, "formation_energy_eV_per_atom": -2.167, "structure_is_by_analogy": true}, {"formula": "Li3SbS3", "space_group": "Pna2_1", "share_of_atoms": 0.438, "formation_energy_eV_per_atom": -1.103, "structure_is_from": "the Materials Project"}, {"formula": "Li2S", "space_group": "Fm-3m", "share_of_atoms": 0.094, "formation_energy_eV_per_atom": -1.511, "structure_is_from": "the Materials Project"}], "energy_above_that_mixture_meV_per_atom": 22}, "notes_on_the_results": {"notes": ["Through its 6 S, Li1 shares edges with 6 Li and 6 Pu, and corners with 6 Sb. Through its 6 S, Li2 shares edges with 6 Li, 4 Pu and 2 Sb, and corners with 6 Pu. Through its 6 S, Pu shares edges with 6 Li, 4 Pu and 2 Sb, and corners with 6 Li. Through its 6 S, Sb shares edges with 6 Li and 6 Pu, and corners with 6 Li.", "The formation energy is relative to bcc Li, distorted δ-Pu (not its usual form, antiferromagnetic in r²SCAN, unlike the real metal), rhombohedral Sb and orthorhombic S₈.", "The magnetic order is undecided, since the lowest states are too close to rank with confidence.", "The gap depends on the order: in r²SCAN and on the same k-points, another state, with opposed spins and no net moment, has a gap that is 0.06 eV wider.", "Spin–orbit coupling changes the gap by at most a third, and on average narrows the direct gaps by under a third of the least one, so the bands are taken not to be inverted by it."]}, "run_times": {"relaxation_and_ground_state": ["The learned potential PET-OMat, first guess at the structure, which DFT may not use (16 atoms): 8 s on 4 vCPUs (Intel Xeon).", "r²SCAN single point, 2 runs (16 atoms, spin-polarised): 39 s (4×4×4 k-mesh, light settings) and 46 s (3×3×3 k-mesh) on 4 vCPUs (Intel Xeon).", "r²SCAN single point, 8 runs (spin-polarised): from 28 s to 2.5 min (both of those: 32 atoms, 32 k-points, light settings) on 16 vCPUs, summing to 9.4 min.", "r²SCAN relaxation, 5 runs (spin-polarised): from 56 s (16 atoms, 5×5×5 k-mesh, 2 steps) to 1.9 min (16 atoms, 4×4×4 k-mesh, 6 steps) on 16 vCPUs (Intel Xeon), summing to 6.2 min.", "r²SCAN single point with band energies, 3 runs (16 atoms, spin-polarised): from 31 s (50 k-points, bands at 14 k-points) to 45 s (128 k-points, bands at 61 k-points) on 16 vCPUs (Intel Xeon), summing to 1.9 min.", "r²SCAN+SOC single point with band energies, 2 runs (16 atoms, 50 k-points): 3.1 min (bands at 14 k-points) and 8.7 min (with a search for the band edges over many further k-points) on 16 vCPUs (Intel Xeon).", "Together these used 7.9 vCPU-hours."]}}